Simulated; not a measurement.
{"formula": "La6CrGe2S14", "space_group": "P1", "property": "surface energy and band edges", "of": {"face": "(0 0 1)", "terminations": ["S, with S at 0.58 Å and La at 1.02 Å beneath it as cut", "S, with S at 0.62 Å and La at 1.03 Å beneath it as cut"]}, "method": {"name": "r²SCAN on a slab, with HSE06 for the band edges that are marked so", "program": "dft", "known_error": "Magnets with a gap are untested, and on ten faces of other crystals ionisation energies were on average 0.8 eV too low in r²SCAN and 0.4 eV off in HSE06, and up to 1.7 and 1.1 too low."}, "notes": ["The slab was started in the crystal's magnetic order, and no other was tried at the face.", "The moments are sizes, for each element's outermost atoms, however deep those lie. Each is within a sphere whose radius is about 0.4 of its atom's shortest bond, so a change in that bond at the face changes the value by that alone.", "The cut breaks 13.3 La–S (2.94 to 3.11 Å) bonds per nm², for the two new faces together.", "The slab's two sides differ, so its energy and stress are their means, and any pair of numbers is in the order of the terminations.", "The slab's atoms weren't shaken in DFT, so any distortion that orders the orbitals at the face may have been missed. In our tests with a U on six faces whose ions have a choice of orbitals, shaking lowered two surface energies, by 12 and 23%.", "The slab is bare and stoichiometric. A learned potential (PET-OMat) chose its cut and starting positions, from which r²SCAN relaxed it, with its middle held. A reconstruction may have been missed.", "The remaining notes are on the crystal's structure and ground state.", "r²SCAN can choose the wrong magnetic order, or give one to a crystal that really has none."], "caution": "The crystal's structure or ground state is in some doubt; see the notes after the results.", "structure": {"cell": {"a": 5.85, "b": 10.272, "c": 10.402, "alpha": 119.22, "beta": 90.44, "gamma": 90.03}, "sites": [["La", "1a", 0, 0, 0], ["La", "1a", 0.0014, 0.4138, 0.512], ["La", "1a", 0.0048, 0.8901, 0.409], ["La", "1a", 0.4951, 0.123, 0.7645], ["La", "1a", 0.4971, 0.6466, 0.8694], ["La", "1a", 0.5004, 0.5331, 0.2759], ["Cr", "1a", 0.7343, 0.7674, 0.6369], ["Ge", "1a", 0.0792, 0.4373, 0.9708], ["Ge", "1a", 0.587, 0.0988, 0.3058], ["S", "1a", 0.2143, 0.1021, 0.3088], ["S", "1a", 0.2259, 0.3582, 0.7474], ["S", "1a", 0.2292, 0.2863, 0.0451], ["S", "1a", 0.2288, 0.6631, 0.1139], ["S", "1a", 0.4853, 0.937, 0.8973], ["S", "1a", 0.5051, 0.8471, 0.4843], ["S", "1a", 0.5072, 0.5332, 0.5561], ["S", "1a", 0.707, 0.4335, 0.968], ["S", "1a", 0.7331, 0.8731, 0.1637], ["S", "1a", 0.7343, 0.2473, 0.2279], ["S", "1a", 0.7352, 0.1791, 0.5296], ["S", "1a", 0.963, 0.0017, 0.7235], ["S", "1a", 0.9635, 0.6853, 0.7889], ["S", "1a", 0.9833, 0.6, 0.3789]], "relaxed_in": "r²SCAN", "starting_structure": "a calculated one from the Materials Project", "slab": {"atoms": 138, "thickness_A": 27.2, "surface_cell": {"a": 10.27, "b": 11.7, "gamma": 90.0}}}, "values": {"mean_surface_energy_J_per_m2": 0.59, "ionisation_energy_eV": [4.61, 4.48], "electron_affinity_eV": [3.86, 3.73], "ionisation_energy_hse06_eV": [5.44, 5.31], "electron_affinity_hse06_eV": [3.58, 3.45], "mean_tensile_surface_stress_averaged_over_directions_N_per_m": 1.1, "outer_atoms_move_out_from_slab_middle_A": [{"S": -0.07}, {"S": -0.13}], "moment_within_spheres_of_topmost_atoms_μB": [{"Cr": 3.27}, {"Cr": 3.32}], "their_moment_within_spheres_in_the_crystal_μB": [{"Cr": 3.37}, {"Cr": 3.37}]}, "ground_state": {"method": "r²SCAN", "program": "dft", "energy_above_hull_meV_per_atom": 0, "magnetic_order": "antiferromagnetic"}, "notes_on_the_results": {"notes": ["The remaining notes are on the crystal's structure and ground state.", "The crystal's relaxation began in space group P3 with 23 atoms in the primitive cell, and didn't keep that symmetry.", "Without a U, the gap in r²SCAN of a compound with moments on an open d shell can be several times too narrow."]}, "run_times": {"this_property": ["The learned potential PET-OMat, first guess at the structure, which DFT may not use (46 atoms): 9 s on 4 vCPUs (Intel Xeon).", "The learned potential PET-OMat, screening and relaxations of candidate slabs, 4 runs: from 91 s (at most 96 atoms, 1 face) to 5.4 min (at most 200 atoms, 6 faces) on 16 vCPUs (AMD EPYC), summing to 14 min.", "r²SCAN single point, 19 runs (spin-polarised): from 44 s (46 atoms, 3×3×3 k-mesh) to 16 min (138 atoms, 9 k-points, cell with vacuum) on 16 vCPUs (AMD EPYC), summing to 83 min.", "r²SCAN single point, 10 runs (spin-polarised): from 2.8 min (46 atoms, 6×6×6 k-mesh) to 33 min (184 atoms, 24 k-points, cell with vacuum) on 32 vCPUs, summing to 2.6 h.", "r²SCAN relaxation in a fixed cell, 5 runs (spin-polarised, cell with vacuum): from 2.0 min (46 atoms, 9 k-points, 6 steps) to 8.5 min (92 atoms, 9 k-points, 7 steps) on 16 vCPUs (AMD EPYC), summing to 28 min.", "r²SCAN relaxation in a fixed cell, 4 runs (spin-polarised, cell with vacuum): from 4.8 min (138 atoms, 6 k-points, 9 steps) to 31 min (184 atoms, 12 k-points, 8 steps) on 32 vCPUs, summing to 59 min.", "r²SCAN single point with band energies, 5 runs (spin-polarised): from 22 s (46 atoms, 8 k-points, bands at 1 k-point) to 17 min (138 atoms, 9 k-points, bands at 14 k-points, cell with vacuum) on 16 vCPUs (AMD EPYC), summing to 44 min.", "r²SCAN single point with band energies (184 atoms, 24 k-points, bands at 14 k-points, spin-polarised, cell with vacuum): 41 min on 32 vCPUs (Intel Xeon).", "HSE06 single point with band energies (46 atoms, 8 k-points, bands at 3 k-points, spin-polarised): 3.2 min on 32 vCPUs (AMD EPYC).", "HSE06 single point, 3 runs (92 atoms, 4 k-points, spin-polarised, cell with vacuum): 14 to 36 min each on 16 vCPUs (AMD EPYC), summing to 68 min.", "Together these used 202 vCPU-hours.", "These runs were for 6 cuts of its faces together."]}}